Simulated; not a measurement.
{"formula": "NaBePO4", "space_group": "P2_1/c", "property": "the electronic and static permittivities, Born charges and optical vibrations at Γ", "method": {"name": "the dielectric response, starting from the crystal as relaxed in r²SCAN", "program": "our DFT code", "run_in": "r²SCAN", "as_run": ["Our DFT code calculated the response to a field and the vibrations at Γ by perturbation theory in r²SCAN, for the relaxed crystal."], "by_quantity": ["birefringence: r²SCAN, of the electrons alone, at long wavelengths; in size", "refractive index: r²SCAN, of the electrons alone, at long wavelengths"], "in_general": "Perturbation theory gives the electronic permittivity and, except in most magnets, the Born charges. Where it can't take the ground state's functional, another stands in. Harmonic vibrations give the ions' part. Against measurements, r²SCAN's electronic permittivity was typically 5% off (HSE06's 2%), at worst 31% high or 66% low, and the top frequency 3%. Across 120 crystals, r²SCAN's static permittivity was typically 4% off below 20, and 21% above. Our DFT code gives the electrons' response and force constants. A repeat uses VASP. Our own scripts take slopes where runs give only forces or Berry phases, impose symmetry and sum rules, find the modes, and apply Gonze and Lee's formulas."}, "notes": ["Our DFT code calculated the response to a field and the vibrations at Γ by perturbation theory in r²SCAN, for the relaxed crystal."], "structure": {"cell": {"a": 8.118, "b": 7.787, "c": 16.316, "beta": 119.78}, "sites": [["Na", "4e", 0.0032, 0.0025, 0.2496], ["Na", "4e", 0.2979, 0.0351, 0.0686], ["Na", "4e", 0.3563, 0.0312, 0.5886], ["Be", "4e", 0.0181, 0.1676, 0.4195], ["Be", "4e", 0.3193, 0.167, 0.2404], ["Be", "4e", 0.3421, 0.6671, 0.4091], ["P", "4e", 0.026, 0.7104, 0.9188], ["P", "4e", 0.317, 0.7153, 0.737], ["P", "4e", 0.3402, 0.2123, 0.9085], ["O", "4e", 0.0711, 0.2477, 0.5224], ["O", "4e", 0.1039, 0.5264, 0.9363], ["O", "4e", 0.1185, 0.2318, 0.6866], ["O", "4e", 0.127, 0.2241, 0.8757], ["O", "4e", 0.1929, 0.6649, 0.4481], ["O", "4e", 0.2091, 0.6622, 0.153], ["O", "4e", 0.2479, 0.7346, 0.8089], ["O", "4e", 0.2751, 0.53, 0.6997], ["O", "4e", 0.3848, 0.0294, 0.8902], ["O", "4e", 0.3926, 0.1616, 0.3526], ["O", "4e", 0.4548, 0.2461, 0.5149], ["O", "4e", 0.4687, 0.2488, 0.2127]], "relaxed_in": "r²SCAN", "starting_structure": "a measured one from the Crystallography Open Database"}, "values": {"electronic_permittivity": 2.43, "static_permittivity": 6.4, "refractive_index": 1.56, "birefringence": 0.01, "lowest_optical_vibration_at_Γ_in_cm⁻¹": 69, "highest_vibration_at_Γ_without_the_longitudinal_shift_in_cm⁻¹": 1173, "highest_vibration_at_Γ_with_the_longitudinal_shift_in_cm⁻¹": 1187}, "notes_on_the_results": {"notes": ["Electronic permittivity ε∞, with the ions held: 2.42 along b, and from 2.44 to 2.45 in the plane of a and c, with a mean of 2.43. Well below the gap and above the vibrations, the mean gives a refractive index of 1.560, and the birefringence is 0.010.", "Born charges in e, as means over directions, with their range over an element's sites: Na +1.10 to +1.14, Be +1.96 to +2.01, P +3.41 to +3.44, O −1.66 to −1.61.", "Static permittivity, with the ions free and the cell held: 6.38 along b, and from 6.29 to 6.57 in the plane of a and c, with a mean of 6.41. Of the 3.98 that the ions add to the mean, 0.26 comes from the vibration at 131 cm⁻¹ (kinetic energy 84% Na and 11% O). The lowest vibration that adds 0.1 or more is at 78 cm⁻¹ (76% O and 12% P), and adds 0.10. The polar vibrations' mean frequency, weighted by what each adds and taken over inverse squares, is 179 cm⁻¹.", "Optical vibrations at Γ, without the longitudinal shift, run from 69 to 1173 cm⁻¹, and number 249. The lowest one's kinetic energy is 68% O, 18% P and 10% Na, and the highest one's 60% O and 38% P. With the field that a long polar wave brings, the highest frequency in any direction is 1187 cm⁻¹."]}, "run_times": {"this_calculation": ["Our DFT code, r²SCAN DFPT Γ-point phonons, permittivity and Born charges with their ground state (84 atoms, 12 k-points, further k-points of its own for the field's response): 7.1 min on 16 vCPUs (AMD EPYC)."]}}